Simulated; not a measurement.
{"formula": "VFe3Al2", "space_group": "Cmmm", "property": "Bader charges", "method": {"name": "r²SCAN, with Bader's analysis of the density", "program": "our DFT code", "known_error": "In our tests on over 100 crystals, our DFT code's and VASP's mean charges of an element differed by 0.01 e in the median, and by about 0.3 e at most, in perchlorates, where our DFT code's match a calculation with all the electrons."}, "notes": ["Sites are numbered by element in the order of the structure's list, and are given only where an element's atoms differ by 0.05 e or more.", "A Bader charge is not an oxidation state: in a salt it's usually smaller, and in an alloy it also counts how the atoms share the space.", "Our own script averages the atoms' charges, and gives any maximum of the density on a bond between two like atoms of a non-metal or metalloid to those atoms.", "Electrons between the atoms, as in an electride, count as an atom's unless the density has a maximum there.", "The remaining notes are on the crystal's structure and ground state.", "r²SCAN puts the magnetic metals Cr, Fe and Co too low in energy beside many of their compounds, so one that has been made can seem unstable, most of all where that element is among its competing phases.", "r²SCAN can give a metal moments that are too large, or that the real one lacks, and can choose the wrong order."], "caution": "The crystal's structure or ground state is in some doubt; see the notes after the results.", "structure": {"cell": {"a": 4.087, "b": 12.326, "c": 5.701}, "sites": [["V", "4i", 0, 0.1623, 0], ["Fe", "4k", 0, 0, 0.2471], ["Fe", "8n", 0, 0.3301, 0.2401], ["Al", "2b", 0.5, 0, 0], ["Al", "2c", 0.5, 0, 0.5], ["Al", "4j", 0, 0.1658, 0.5]], "relaxed_in": "r²SCAN", "starting_structure": "a calculated one from the Alexandria database"}, "values": {"mean_charges_e": {"V": 0.92, "Fe": -1.4, "Al": 1.63}, "charges_of_unlike_sites_e": {"Fe1": -1.63, "Fe2": -1.28, "Al1": 1.78, "Al2": 1.56, "Al3": 1.6}, "mean_basin_volumes_Å3": {"V": 9.7, "Fe": 16.3, "Al": 6.6}}, "ground_state": {"method": "r²SCAN", "program": "our DFT code", "energy_above_hull_meV_per_atom": 61, "magnetic_order": "antiferromagnetic", "kind_of_order_is_decided_in_this_method": false}, "notes_on_the_results": {"notes": ["The remaining notes are on the crystal's structure and ground state.", "The magnetic order is undecided, since the lowest states are too close to rank with confidence.", "In its magnetic order, a distortion strains the crystal by up to 0.6%, which is averaged out in the structure that is given."]}, "run_times": {"this_property": ["Our DFT code, r²SCAN single point with Bader charges (24 atoms, 288 k-points, spin-polarised): 97 s on 16 vCPUs (AMD EPYC)."]}}